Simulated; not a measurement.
{"formula": "ZnBeO2", "space_group": "I-42d", "property": "large polarons", "method": {"name": "r²SCAN, by Fröhlich's model and Feynman's solution of it, from the band masses, the Born charges and the vibrations at Γ", "program": "dft", "known_error": "In our tests on six simple semiconductors and halides, the electrons' coupling lay within 20% of the value that follows from measurements in five (listed by Devreese, arXiv:cond-mat/0004497) and was half of it in CuCl (whose measured phonon we took from memory), and holes, edges of d or f bands and compounds of Pb, Bi or Po weren't tested."}, "notes": ["Masses are in electron masses, at the polar phonons' energy from each band edge, and α is the Fröhlich coupling. The model leaves out short-range forces, which can trap a carrier whatever its α.", "The remaining notes are on the crystal's structure and ground state.", "The gap in r²SCAN is typically 20 to 30% too narrow, by our tests."], "values": {"electron_frohlich_coupling": 1.28, "electron_polaron_binding_meV": 114, "electron_polaron_mass_m_e": 0.5, "hole_frohlich_coupling": 3.02, "hole_polaron_binding_meV": 276, "hole_polaron_mass_m_e": null, "mean_longitudinal_polar_phonon_meV": 87}, "structure": {"cell": {"a": 4.256, "c": 7.915}, "sites": [["Zn", "4a", 0, 0, 0], ["Be", "4b", 0, 0, 0.5], ["O", "8d", 0.312, 0.25, 0.125]], "relaxed_in": "r²SCAN", "starting_structure": "a calculated one from the Materials Project"}, "ground_state": {"method": "r²SCAN", "program": "dft", "energy_above_hull_meV_per_atom": 43, "magnetic_order": "none"}, "notes_on_the_results": {"notes": ["ε∞ is 3.57 and ε₀ is 8.43, and 1/ε∞ − 1/ε₀, as a mean over directions, is 0.161. The longitudinal polar modes that screen most lie between 46 and 112 meV.", "Electrons, at Γ: the conductivity mass is 0.40, and α uses ⟨√m⟩² = 0.39. Summed over the polar modes, α is 1.28, and with a mean phonon of 87 meV the length √(ħ/2mω) is 10.6 Å. The polaron is bound by 114 meV, and its mass is 0.50.", "Holes, at Γ: the conductivity mass is 2.2, and α uses ⟨√m⟩² = 2.2. Summed over the polar modes, α is 3.02, and with a mean phonon of 88 meV the length √(ħ/2mω) is 4.5 Å. The polaron is bound by 276 meV, and its mass is 4.2. By direction and band, the masses run from about 0.60 to 4.8 or more, so one mass stands for them only roughly. So heavy a carrier, with so short a length, may really be a small polaron, which this model doesn't describe. Many carriers would lie further from the edge than the band was followed, so the conductivity mass and the polaron's mass are rough. The band is no ellipsoid, and by a rough estimate its warping could change the polaron's mass by over a fifth. So the polaron's mass counts as no value.", "Each band within 0.12 eV of an edge is calculated out to 0.4 Å⁻¹ from it, and interpolated smoothly between the calculated directions. The conductivity mass is from the carriers' mean squared speed in those bands, by Boltzmann's weights. Their kT is set to two fifths of the phonons' energy, so that a parabolic band's current would be carried at that energy.", "For the coupling and the range of masses, a band is taken as a parabola in each direction, which understates α and the polaron's mass where it flattens further out. Where it doesn't reach the phonons' energy, the parabola is fitted where it comes nearest to that, and is rough. In the coupling, a split-off band counts by its Boltzmann factor at 300 K, or is left out if it's over 0.04 eV away and flat in some direction. A polaron's mass is the conductivity mass times the factor that Feynman's whole solution gives for the ellipsoid that best fits its band."]}, "run_times": {"this_property": ["r²SCAN DFPT Γ-point phonons, permittivity and Born charges with their ground state (8 atoms, 128 k-points, further k-points of its own for the field's response): 15 s on 4 vCPUs (AMD EPYC 9R45).", "r²SCAN single point with band energies (8 atoms, 128 k-points, bands at 49 k-points): 6 s on 4 vCPUs (AMD EPYC).", "Together these used 84 vCPU-seconds."]}}